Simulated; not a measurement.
{"formula": "Nd3CoAlS7", "space_group": "P6_3", "property": "a calculation that gave no result", "of": {"calculation": "the vibrations' shifts with pressure"}, "method": {"name": "the vibrations' shifts with pressure, for the crystal as relaxed in r²SCAN", "program": "our DFT code"}, "notes": ["The remaining notes are on the crystal's structure and ground state.", "Nd is calculated as trivalent, with its 4f electrons held in the core, so their moment and levels are left out. Its PAW file is pslibrary's, regenerated with an added f projector that was set by agreement with VASP.", "r²SCAN can choose the wrong magnetic order, or give one to a crystal that really has none."], "caution": "The crystal's structure or ground state is in some doubt; see the notes after the results.", "structure": {"cell": {"a": 9.903, "c": 6.196}, "sites": [["Nd", "6c", 0.153, 0.3765, 0], ["Co", "2a", 0, 0, 0.3145], ["Al", "2b", "1/3", "2/3", 0.4237], ["S", "2b", "1/3", "2/3", 0.7826], ["S", "6c", 0.0961, 0.23, 0.5806], ["S", "6c", 0.095, 0.5719, 0.278]], "relaxed_in": "r²SCAN", "starting_structure": "a calculated one from the Materials Project"}, "ground_state": {"method": "r²SCAN", "program": "our DFT code", "energy_above_hull_meV_per_atom": 12, "magnetic_order_without_4f_moments": "antiferromagnetic", "kind_of_order_is_decided_in_this_method": false}, "notes_on_the_results": {"notes": ["It was stopped before it finished.", "The remaining notes are on the crystal's structure and ground state.", "In its magnetic order, a distortion shifts atoms by up to 0.02 Å, which is averaged out in the structure that is given.", "Without a U, the gap in r²SCAN of a compound with moments on an open d shell can be several times too narrow."]}, "run_times": {"this_calculation": ["Our DFT code, r²SCAN relaxation in a fixed cell, 9 runs (48 atoms, 40 k-points, spin-polarised): from 1.9 min (1 step) to 6.1 min (5 steps) on 16 vCPUs (AMD EPYC), summing to 32 min.", "Our DFT code, r²SCAN finite-difference Γ-point phonons with their ground state, unfinished (48 atoms, 40 k-points, spin-polarised): 8.9 h on 16 vCPUs (Intel Xeon).", "Together these used 151 vCPU-hours."]}}